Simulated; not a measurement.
{"formula": "NaSn5", "space_group": "P-42_1m", "property": "plasma frequency and Fermi velocity", "method": {"name": "r²SCAN", "program": "The DFT code and BoltzTraP2 26.3.1", "known_error": "In our tests on 28 metals, its plasma frequencies missed the measured ones by 13% in the median and were mostly too high, most of all in the magnets Fe and FeSn, at 1.7 and 2.6 times the measured."}, "notes": ["BoltzTraP2 interpolated the bands from 2640 irreducible k-points. The sums over the Fermi surface are at 300 K, without spin–orbit coupling. The plasma frequency is Drude's, unscreened. All electrons are taken to have one mean free path λ, which isn't calculated. Correlations that make electrons heavier are left out.", "The remaining notes are on the crystal's structure and ground state.", "r²SCAN puts grey tin, the reference for Sn, about 0.1 eV per atom too far below white tin, the metal (against the real difference in Mehl et al., arXiv:2010.07168). So a metal's formation energy can be about 0.1 eV too high for each Sn atom, as our fit to measured intermetallics also finds, with a wide scatter. That changes its energy above the hull only where elemental Sn is a competing phase."], "values": {"plasma_frequency_eV": 4.33, "rms_fermi_velocity_1e5_m_per_s": 11.6, "resistivity_times_mean_free_path_1e-16_ohm_m2": 31.6, "lowest_plasma_frequency_eV": 0.72, "highest_plasma_frequency_eV": 5.27, "resistivity_times_mean_free_path_along_best_axis_1e-16_ohm_m2": 21.5, "resistivity_times_mean_free_path_along_worst_axis_1e-16_ohm_m2": 546}, "structure": {"cell": {"a": 6.341, "c": 8.968}, "sites": [["Na", "2c", 0, 0.5, 0.2152], ["Sn", "2a", 0, 0, 0], ["Sn", "4e", 0.1574, 0.6574, 0.8207], ["Sn", "4e", 0.243, 0.743, 0.5077]], "relaxed_in": "r²SCAN", "starting_structure": "a calculated one from the Materials Project"}, "ground_state": {"method": "r²SCAN", "program": "dft", "energy_above_hull_meV_per_atom": 26, "magnetic_order": "none"}, "notes_on_the_results": {"notes": ["The plasma frequency is 5.27 eV in the ab plane and 0.72 along c, with a root mean square of 4.33. On their own k-mesh, these sums have 0.16 states per eV and atom at the Fermi level.", "The resistivity times λ is 21.5 × 10⁻¹⁶ Ω m² in the ab plane and 546 along c, with a harmonic mean of 31.6."]}, "run_times": {"this_property": ["r²SCAN single point with band energies (12 atoms, 108 k-points, bands at 32 k-points): 30 s on 4 vCPUs (AMD EPYC).", "r²SCAN single point with band energies, 11 runs (12 atoms, 108 k-points): from 15 s (bands at 72 k-points) to 2.4 min (bands at 1,320 k-points) on 16 vCPUs (AMD EPYC), summing to 12 min.", "BoltzTraP2, band interpolation and Boltzmann transport, 6 runs (12 atoms, 5 bands): from 13 s (32 irreducible k-points) to 78 s (2,640 irreducible k-points) on 4 vCPUs (Intel Xeon), summing to 2.8 min.", "Together these used 3.4 vCPU-hours."]}}